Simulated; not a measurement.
{"formula": "Ra2EuNbO6", "space_group": "Fm-3m", "property": "magnetic ground state among collinear orders", "method": {"name": "r²SCAN", "program": "dft", "known_error": "On compounds whose moments are Eu's in our tests, it told rightly whether a magnet has a net moment or is an antiferromagnet in 40 of 65, gave a net moment to 25 of the 51 antiferromagnets, and gave moments to all 6 that have no magnetic order."}, "notes": ["The moments are spins alone, and a site's is that within a sphere whose radius is about 0.4 of its atom's shortest bond.", "Nearly all the compounds of Ra from which the hull is built are copies of like elements' compounds, so a missing competing phase is likelier than usual.", "r²SCAN puts Eu's filled 4f levels too high, which narrows the gap of a compound of divalent Eu or closes it, and its volume can be 5% too small. It also binds trivalent Eu too weakly, by about 0.6 eV for each Eu atom beyond its usual error, in our test against measurement.", "Beside the open 4f shell of trivalent Ce, Eu or Yb, the gap in r²SCAN usually opens at the 4f levels, and was 4 to 8 times too narrow in our tests on five oxides."], "caution": "Some of these results are doubtful; see the notes after them.", "values": {"magnetic_order": "antiferromagnetic", "kind_of_order_is_decided_in_this_method": false, "net_moment_μB_per_formula_unit": 0.0, "site_moments_μB": {"Eu": [5.93, -5.93]}, "list_of_orders": [{"order": "the ground state's order (spins opposed in half of the Eu–Eu pairs at 6.10 Å)", "energy_meV_per_magnetic_atom": -208}, {"order": "spins opposed in 2/3 of the Eu–Eu pairs at 6.10 Å", "energy_meV_per_magnetic_atom": -205}, {"order": "parallel spins", "energy_meV_per_magnetic_atom": 0}]}, "structure": {"cell": {"a": 8.616}, "sites": [["Ra", "8c", 0.25, 0.25, 0.25], ["Eu", "4a", 0, 0, 0], ["Nb", "4b", 0.5, 0.5, 0.5], ["O", "24e", 0.2674, 0, 0]], "relaxed_in": "r²SCAN", "starting_structure": "a guess, made by putting other elements into another crystal's structure, with its cell estimated from like compounds, by learned potentials and a fit to DFT's volumes"}, "ground_state": {"method": "r²SCAN", "program": "dft", "energy_above_hull_meV_per_atom": 0}, "notes_on_the_results": {"notes": ["By their coarse meshes of k-points, the list's energies can be several meV off.", "The crystal's relaxation began in space group I4/m with 10 atoms in the primitive cell, and ended within 0.03 Å of the higher symmetry of space group Fm-3m.", "Its Eu has a moment of about 6 μB, which marks it as trivalent, or nearly so. The real trivalent ion has no moment in its ground state, since its orbital moment, which is left out here, cancels its spin. r²SCAN also puts its one empty majority-spin 4f level at or just above the Fermi level, which closes any real gap or makes it far too narrow.", "The magnetic order is undecided, since the states that were compared may fill their orbitals differently. The values are for the one that ends lowest. Spins are opposed in half of the Eu–Eu pairs at 6.09 Å and in all at 8.62 Å. The spins form alternating (111) layers, 5.0 Å apart. With its spins parallel, the net moment is 6.00 μB per formula unit, which counts the spin outside the spheres too.", "This is the lowest state found from three collinear starts. The list's distances and energies, per Eu, are from rougher runs with fewer k-points, on the structure relaxed from parallel spins. With the two compared states relaxed and with the full k-points, this state lies 213 meV per Eu below parallel spins.", "Started afresh as the opposed orders were, parallel spins lie at −210 meV per Eu too, with another filling of the orbitals. So the differences from parallel spins in the list aren't couplings of the spins, and the order is in doubt.", "In its magnetic order, a distortion strains the crystal by up to 0.4%, which is averaged out in the structure that is given.", "Its bands and formation energy have no values with spin–orbit coupling, since the further runs for that didn't find the crystal's gap again, even without the coupling.", "The sizes of their spin moments in μB with the coupling, and in brackets without it, are: Eu 5.89 (5.93)."]}}